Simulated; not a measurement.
{"formula": "In(SeO3)(OH)", "space_group": "P-1", "property": "spin–orbit splittings at the band edges", "method": {"name": "r²SCAN with spin–orbit coupling", "program": "dft", "known_error": "In our tests on 11 semiconductors with no atom heavier than tellurium, r²SCAN's split-off energies were typically 5% under the measured ones (in Carrier and Wei, arXiv:cond-mat/0403409), while its gaps are usually too narrow, and its spin splittings have had only one test against measurement (Sakano et al., arXiv:1205.3005)."}, "notes": ["The bands, and so the gap, were made self-consistent with spin–orbit coupling, with no atom moved.", "The crystal has an inversion, which with time reversal keeps every level twofold, so no band's spins are split.", "The remaining notes are on the crystal's structure and ground state.", "The gap in r²SCAN is typically 20 to 30% too narrow, by our tests."], "caution": "The crystal's structure or ground state is in some doubt; see the notes after the results.", "structure": {"cell": {"a": 5.686, "b": 8.051, "c": 8.171, "alpha": 87.96, "beta": 79.69, "gamma": 83.1}, "sites": [["In", "2i", 0.1075, 0.0211, 0.1857], ["In", "2i", 0.308, 0.6853, 0.4862], ["H", "2i", 0.1564, 0.2393, 0.3918], ["H", "2i", 0.4873, 0.0792, 0.6972], ["Se", "2i", 0.102, 0.3596, 0.765], ["Se", "2i", 0.4285, 0.7297, 0.8817], ["O", "2i", 0.0082, 0.2146, 0.3598], ["O", "2i", 0.1432, 0.1565, 0.7074], ["O", "2i", 0.151, 0.5647, 0.3056], ["O", "2i", 0.1677, 0.8656, 0.959], ["O", "2i", 0.3269, 0.4367, 0.615], ["O", "2i", 0.3549, 0.8826, 0.3148], ["O", "2i", 0.36, 0.1806, 0.0469], ["O", "2i", 0.4737, 0.7852, 0.678]], "relaxed_in": "r²SCAN", "starting_structure": "a calculated one from the Materials Project"}, "values": {"r²SCAN_gap_without_the_coupling_eV": 4.24, "r²SCAN_gap_with_the_coupling_eV": 4.24, "valence_top_at": "Γ", "conduction_bottom_at": "Γ", "valence_spin_splitting_meV": 0, "valence_spin_splitting_coefficient_α_eV_Å": 0, "conduction_spin_splitting_meV": 0, "conduction_spin_splitting_coefficient_α_eV_Å": 0}, "ground_state": {"method": "r²SCAN", "program": "dft", "energy_above_hull_meV_per_atom": 0, "magnetic_order": "none"}, "notes_on_the_results": {"notes": ["Without the coupling, neither edge is a threefold level that lies clear of the other bands, so no split-off energy is given.", "The remaining notes are on the crystal's structure and ground state.", "Learned potentials relaxed some other structures of this formula and put them higher, and DFT didn't calculate them, so one may still be lower."]}, "run_times": {"this_property": ["r²SCAN+SOC single point with band energies (28 atoms, 32 k-points, with a search for the band edges over many further k-points): 49 s on 16 vCPUs (AMD EPYC)."]}}